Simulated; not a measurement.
{"formula": "CuSb3(PO4)6", "space_group": "R3", "property": "electric field gradients and quadrupole couplings", "method": {"name": "r²SCAN", "program": "dft", "known_error": "In our tests on 74 crystals, none a known magnet or with a U, 83 quadrupole couplings lay typically 10% from the measured ones, but small ones can be far off, and in four salts with nearly degenerate d orbitals Fe's Mössbauer splittings were mostly 1.6 to 3 times too large."}, "notes": ["The gradients are for atoms at rest. Vzz is the tensor's principal value of largest size. A coupling is the size of eQVzz/h, for the isotope's tabulated quadrupole moment Q (Stone, IAEA, INDC(NDS)-0833, 2021). A site's number counts its element's sites in the structure's order.", "Spin–orbit coupling is left out, which can move the gradients at and beside Sb. In our tests it moved some heavy elements' by next to nothing, and Bi's in Bi₂Se₃ by over half.", "The gradients are those of the magnetic state, whose order, uneven filling of the orbitals or slight distortion can give a site a gradient or an asymmetry that the structure's symmetry forbids. Where it makes a site's atoms differ, the largest is given. An NQR line leaves out the hyperfine field of that order, which would split it.", "The remaining notes are on the crystal's structure and ground state.", "r²SCAN can choose the wrong magnetic order, or give one to a crystal that really has none."], "caution": "The crystal's structure or ground state is in some doubt; see the notes after the results.", "values": {"sites": {"Cu": {"Vzz_1e21_V_per_m2": -0.156, "asymmetry": 0.0, "Vzz_axis": "along c", "isotope": "63Cu", "quadrupole_coupling_size_MHz": 0.828, "highest_NQR_line_MHz": 0.414}, "Sb1": {"Vzz_1e21_V_per_m2": -1.56, "asymmetry": 0.0, "isotope": "121Sb", "quadrupole_coupling_size_MHz": 20.5, "highest_NQR_line_MHz": 6.15}, "Sb2": {"Vzz_1e21_V_per_m2": -0.84, "asymmetry": 0.0, "isotope": "121Sb", "quadrupole_coupling_size_MHz": 11.0, "highest_NQR_line_MHz": 3.3}, "Sb3": {"Vzz_1e21_V_per_m2": 0.53, "asymmetry": 0.0, "isotope": "121Sb", "quadrupole_coupling_size_MHz": 6.93, "highest_NQR_line_MHz": 2.08}, "P1": {"Vzz_1e21_V_per_m2": -3.31, "asymmetry": 0.25}, "P2": {"Vzz_1e21_V_per_m2": -3.96, "asymmetry": 0.53}, "O1": {"Vzz_1e21_V_per_m2": 13.8, "asymmetry": 0.31, "isotope": "17O", "quadrupole_coupling_size_MHz": 8.56, "highest_NQR_line_MHz": 2.52}, "O2": {"Vzz_1e21_V_per_m2": 14.1, "asymmetry": 0.21, "isotope": "17O", "quadrupole_coupling_size_MHz": 8.73, "highest_NQR_line_MHz": 2.6}, "O3": {"Vzz_1e21_V_per_m2": 13.3, "asymmetry": 0.47, "isotope": "17O", "quadrupole_coupling_size_MHz": 8.25, "highest_NQR_line_MHz": 2.38}, "O4": {"Vzz_1e21_V_per_m2": 10.1, "asymmetry": 0.52, "isotope": "17O", "quadrupole_coupling_size_MHz": 6.26, "highest_NQR_line_MHz": 1.79}, "O5": {"Vzz_1e21_V_per_m2": 13.9, "asymmetry": 0.16, "isotope": "17O", "quadrupole_coupling_size_MHz": 8.63, "highest_NQR_line_MHz": 2.58}, "O6": {"Vzz_1e21_V_per_m2": 12.6, "asymmetry": 0.39, "isotope": "17O", "quadrupole_coupling_size_MHz": 7.79, "highest_NQR_line_MHz": 2.27}, "O7": {"Vzz_1e21_V_per_m2": 13.1, "asymmetry": 0.46, "isotope": "17O", "quadrupole_coupling_size_MHz": 8.14, "highest_NQR_line_MHz": 2.35}, "O8": {"Vzz_1e21_V_per_m2": 10.4, "asymmetry": 0.46, "isotope": "17O", "quadrupole_coupling_size_MHz": 6.42, "highest_NQR_line_MHz": 1.85}}}, "structure": {"cell": {"a": 8.249, "c": 22.211}, "sites": [["Cu", "3a", 0, 0, 0.0042], ["Sb", "3a", 0, 0, 0.213], ["Sb", "3a", 0, 0, 0.498], ["Sb", "3a", 0, 0, 0.7059], ["P", "9b", 0.0036, 0.2839, 0.1026], ["P", "9b", 0.0052, 0.7126, 0.6065], ["O", "9b", 0.0849, 0.2223, 0.7563], ["O", "9b", 0.0005, 0.8019, 0.5456], ["O", "9b", -0.0335, 0.7989, 0.2668], ["O", "9b", 0.0887, 0.2221, 0.0544], ["O", "9b", 0.1439, 0.4616, 0.8309], ["O", "9b", 0.1963, 0.7526, 0.322], ["O", "9b", 0.1311, 0.4969, 0.1114], ["O", "9b", 0.2011, 0.7589, 0.6198]], "relaxed_in": "r²SCAN", "starting_structure": "a calculated one from the Materials Project"}, "ground_state": {"method": "r²SCAN", "program": "dft", "energy_above_hull_meV_per_atom": 0, "magnetic_order": "ferromagnetic", "kind_of_order_is_decided_in_this_method": false}, "notes_on_the_results": {"notes": ["By Löwdin's projections, Cu's d orbitals hold 8.87 electrons, and dxy + dx²−y² − (dxz + dyz)/2 − dz² is 0.00, with z along the axis of Vzz. These counts move charge from anions to cations, so they compare only between sites with like neighbours, and to about 0.03 electron. A positive imbalance makes Vzz more positive, but uneven p orbitals, which aren't counted, often outweigh it.", "The remaining notes are on the crystal's structure and ground state.", "The crystal's relaxation moved far from the starting structure.", "Learned potentials relaxed some other structures of this formula and put them higher, and DFT didn't calculate them, so one may still be lower.", "The magnetic order is undecided, since the lowest states are too close to rank with confidence. The spins lie 8.2 Å or more apart and hardly couple, so they would be paramagnetic at all but the lowest temperatures.", "Without a U, the gap in r²SCAN of a compound with moments on an open d shell can be several times too narrow."]}, "run_times": {"this_property": ["r²SCAN single point with electric field gradients (34 atoms, 128 k-points, spin-polarised): 53 s on 16 vCPUs (AMD EPYC).", "r²SCAN single point (34 atoms, 128 k-points, spin-polarised): 79 s on 16 vCPUs (AMD EPYC).", "Together these used 35 vCPU-minutes."]}}